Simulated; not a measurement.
{"series": "Permittivity and gap: perovskite CaTiO₃ with n times 1 Bi for Ca and 1 Sc for Ti, with its cations in a quasi-random order, stress-free", "what_changes": "the share", "about": "These values are gathered from the members' own records, and the series may have further members that aren't given here. A pair of members is compared in the methods that have both. The methods disagree on it if two put it in opposite orders, each by more than any stated margin, and it's otherwise too close to tell if one is within that margin. Signs are counted likewise. A percentage is null where the mean size is within the margin. Agreement between methods doesn't show that they're right.", "quantities": [{"quantity": "1000 over the mean static permittivity", "methods_and_checks": [{"for": ["n = 0"], "about": "DFT in VASP at 0 K, in small ordered cells, from structures that the learned potential PET-MAD proposed. Each functional has its own relaxations. A ferroelectric cell's permittivity is that of one frozen domain. So a dopant or strain that makes it more polar can lower it here, and yet raise it at room temperature, by bringing the Curie point nearer. No such permittivity has a check against measurements. Of the checks against measurements that bear on such cells, r²SCAN+rVV10 passed 2 and missed 2, as the members' records say. Undoped CaTiO₃'s permittivity in r²SCAN+rVV10 is about 290 to 590 along its axes, against a measured 170 at room temperature (quoted by Železný and others)."}, {"for": ["n = 1 in 8 formula units, Ca₇BiTi₇ScO₂₄", "n = 2 in 8 formula units, Ca₆Bi₂Ti₆Sc₂O₂₄", "n = 4 in 8 formula units, Ca₄Bi₄Ti₄Sc₄O₂₄"], "about": "DFT in VASP at 0 K, in small ordered cells, from structures that the learned potential PET-MAD proposed. Each functional has its own relaxations. A ferroelectric cell's permittivity is that of one frozen domain. So a dopant or strain that makes it more polar can lower it here, and yet raise it at room temperature, by bringing the Curie point nearer. No such permittivity has a check against measurements. Of the checks against measurements that bear on such cells, r²SCAN+rVV10 passed 2 and missed 3, as the members' records say. It missed the check of changes with doping and alloying. A doped cell is one arrangement in one shape of cell, either of which can decide the sign of a change. Undoped CaTiO₃'s permittivity in r²SCAN+rVV10 is about 290 to 590 along its axes, against a measured 170 at room temperature (quoted by Železný and others)."}], "members": [{"member": "n = 0", "note": "In PBEsol a direction is too flat to resolve, so the value may be as low as 0. Its own record lists a doubt.", "r²SCAN+rVV10": 2.0, "PBEsol": 0.2, "LDA": 5.2}, {"member": "n = 1 in 8 formula units, Ca₇BiTi₇ScO₂₄", "note": "By formal charges, its ions' shifts give a polarisation in µC/cm² of 13 in r²SCAN+rVV10, 12.9 in PBEsol and 6.4 in the LDA. Its own record lists a doubt.", "r²SCAN+rVV10": 8.6, "PBEsol": 8.2, "LDA": 6.2}, {"member": "n = 2 in 8 formula units, Ca₆Bi₂Ti₆Sc₂O₂₄", "note": "As the cell repeats, its added Bi and Sc atoms form endless rows of sites under 4 Å apart. By formal charges, its ions' shifts give a polarisation in µC/cm² of 17 in r²SCAN+rVV10, 15.9 in PBEsol and 12.3 in the LDA. Its own record lists a doubt.", "r²SCAN+rVV10": 12.2, "PBEsol": 12.8, "LDA": 10.1}, {"member": "n = 4 in 8 formula units, Ca₄Bi₄Ti₄Sc₄O₂₄", "note": "As the cell repeats, its added Bi and Sc atoms form an endless network of sites under 4 Å apart. By formal charges, its ions' shifts give a polarisation in µC/cm² of 47.8 in r²SCAN+rVV10, 53.7 in PBEsol and 48.3 in the LDA. Its own record lists a doubt.", "r²SCAN+rVV10": 19.9, "PBEsol": 22.5, "LDA": 20.3}], "agreement": {"margin": 0.4, "all methods": {"on_each_member's_sign": {"agree": 3, "disagree": 0, "too_close_to_tell": 1}, "on_each_pair's_order": {"agree": 6, "disagree": 0}}, "PBEsol against r²SCAN+rVV10": {"on_each_member's_sign": {"agree": 3, "disagree": 0, "too_close_to_tell": 1}, "on_each_pair's_order": {"agree": 6, "disagree": 0}, "mean_difference": 0.25, "mean_absolute_difference_as_percent_of_the_mean_size": 12.6, "mean_absolute_difference_in_changes_between_members_as_percent_of_their_mean_size": 24.8}, "LDA against r²SCAN+rVV10": {"on_each_member's_sign": {"agree": 4, "disagree": 0}, "on_each_pair's_order": {"agree": 6, "disagree": 0}, "mean_difference": -0.225, "mean_absolute_difference_as_percent_of_the_mean_size": 19.0, "mean_absolute_difference_in_changes_between_members_as_percent_of_their_mean_size": 33.7}}}, {"quantity": "the permittivity between fields of ±1 MV/cm along the most polarisable axis", "methods_and_checks": [{"for": ["n = 0"], "about": "DFT in VASP at 0 K, in small ordered cells, from structures that the learned potential PET-MAD proposed. Each functional has its own relaxations. Of the checks against measurements that bear on such cells, r²SCAN+rVV10 passed none and missed 1, as the members' records say."}, {"for": ["n = 1 in 8 formula units, Ca₇BiTi₇ScO₂₄", "n = 2 in 8 formula units, Ca₆Bi₂Ti₆Sc₂O₂₄", "n = 4 in 8 formula units, Ca₄Bi₄Ti₄Sc₄O₂₄"], "about": "DFT in VASP at 0 K, in small ordered cells, from structures that the learned potential PET-MAD proposed. Each functional has its own relaxations. Of the checks against measurements that bear on such cells, r²SCAN+rVV10 passed none and missed 1, as the members' records say. A doped cell is one arrangement in one shape of cell, either of which can decide the sign of a change."}], "members": [{"member": "n = 0", "note": "Its own record lists a doubt.", "r²SCAN+rVV10": 191.0, "PBEsol": 208.0, "LDA": 149.0}, {"member": "n = 1 in 8 formula units, Ca₇BiTi₇ScO₂₄", "note": "The field switches it in every functional. Its own record lists a doubt.", "r²SCAN+rVV10": 161.0, "PBEsol": 168.0, "LDA": 139.0}, {"member": "n = 2 in 8 formula units, Ca₆Bi₂Ti₆Sc₂O₂₄", "note": "As the cell repeats, its added Bi and Sc atoms form endless rows of sites under 4 Å apart. The field switches it in PBEsol and the LDA. Its own record lists a doubt.", "r²SCAN+rVV10": 145.0, "PBEsol": 150.0, "LDA": 176.0}, {"member": "n = 4 in 8 formula units, Ca₄Bi₄Ti₄Sc₄O₂₄", "note": "As the cell repeats, its added Bi and Sc atoms form an endless network of sites under 4 Å apart. Its own record lists a doubt.", "r²SCAN+rVV10": 50.0, "PBEsol": 52.1, "LDA": 57.0}], "agreement": {"margin": 4.5, "all methods": {"on_each_member's_sign": {"agree": 4, "disagree": 0}, "on_each_pair's_order": {"agree": 4, "disagree": 2}}, "PBEsol against r²SCAN+rVV10": {"on_each_member's_sign": {"agree": 4, "disagree": 0}, "on_each_pair's_order": {"agree": 6, "disagree": 0}, "mean_difference": 7.78, "mean_absolute_difference_as_percent_of_the_mean_size": 5.7, "mean_absolute_difference_in_changes_between_members_as_percent_of_their_mean_size": 10.6}, "LDA against r²SCAN+rVV10": {"on_each_member's_sign": {"agree": 4, "disagree": 0}, "on_each_pair's_order": {"agree": 4, "disagree": 2}, "mean_difference": -6.5, "mean_absolute_difference_as_percent_of_the_mean_size": 18.6, "mean_absolute_difference_in_changes_between_members_as_percent_of_their_mean_size": 56.5}}}, {"quantity": "the gap, in eV", "methods_and_checks": [{"for": ["n = 0"], "about": "DFT in VASP at 0 K, in small ordered cells, from structures that the learned potential PET-MAD proposed. Each functional has its own relaxations, but for the hybrids and any G₀W₀, which are on the r²SCAN+rVV10 structures. Of the checks against measurements that bear on such cells, HSE06 passed 1 and missed none, as the members' records say."}, {"for": ["n = 1 in 8 formula units, Ca₇BiTi₇ScO₂₄", "n = 2 in 8 formula units, Ca₆Bi₂Ti₆Sc₂O₂₄", "n = 4 in 8 formula units, Ca₄Bi₄Ti₄Sc₄O₂₄"], "about": "DFT in VASP at 0 K, in small ordered cells, from structures that the learned potential PET-MAD proposed. Each functional has its own relaxations, but for the hybrids and any G₀W₀, which are on the r²SCAN+rVV10 structures. Of the checks against measurements that bear on such cells, HSE06 passed 1 and missed none, as the members' records say. A doped cell is one arrangement in one shape of cell, either of which can decide the sign of a change."}], "members": [{"member": "n = 0", "note": "Its own record lists a doubt.", "r²SCAN+rVV10": 2.84, "PBEsol": 2.43, "LDA": 2.42, "HSE06": 3.97, "dielectric-dependent hybrid": 3.86}, {"member": "n = 1 in 8 formula units, Ca₇BiTi₇ScO₂₄", "note": "Its own record lists a doubt.", "r²SCAN+rVV10": 2.47, "PBEsol": 2.12, "LDA": 1.99, "HSE06": 3.46, "dielectric-dependent hybrid": 3.49}, {"member": "n = 2 in 8 formula units, Ca₆Bi₂Ti₆Sc₂O₂₄", "note": "As the cell repeats, its added Bi and Sc atoms form endless rows of sites under 4 Å apart. Its own record lists a doubt.", "r²SCAN+rVV10": 2.41, "PBEsol": 2.07, "LDA": 1.89, "HSE06": 3.4, "dielectric-dependent hybrid": 3.45}, {"member": "n = 4 in 8 formula units, Ca₄Bi₄Ti₄Sc₄O₂₄", "note": "As the cell repeats, its added Bi and Sc atoms form an endless network of sites under 4 Å apart. Its own record lists a doubt.", "r²SCAN+rVV10": 2.94, "PBEsol": 2.6, "LDA": 2.46, "HSE06": 3.91, "dielectric-dependent hybrid": 3.98}], "agreement": {"margin": 0.02, "all methods": {"on_each_member's_sign": {"agree": 4, "disagree": 0}, "on_each_pair's_order": {"agree": 5, "disagree": 1}}, "PBEsol against r²SCAN+rVV10": {"on_each_member's_sign": {"agree": 4, "disagree": 0}, "on_each_pair's_order": {"agree": 6, "disagree": 0}, "mean_difference": -0.36, "mean_absolute_difference_as_percent_of_the_mean_size": 13.5, "mean_absolute_difference_in_changes_between_members_as_percent_of_their_mean_size": 11.2}, "LDA against r²SCAN+rVV10": {"on_each_member's_sign": {"agree": 4, "disagree": 0}, "on_each_pair's_order": {"agree": 6, "disagree": 0}, "mean_difference": -0.475, "mean_absolute_difference_as_percent_of_the_mean_size": 17.8, "mean_absolute_difference_in_changes_between_members_as_percent_of_their_mean_size": 15.3}, "HSE06 against r²SCAN+rVV10": {"on_each_member's_sign": {"agree": 4, "disagree": 0}, "on_each_pair's_order": {"agree": 5, "disagree": 1}, "mean_difference": 1.02, "mean_absolute_difference_as_percent_of_the_mean_size": 38.3, "mean_absolute_difference_in_changes_between_members_as_percent_of_their_mean_size": 24.5}, "dielectric-dependent hybrid against r²SCAN+rVV10": {"on_each_member's_sign": {"agree": 4, "disagree": 0}, "on_each_pair's_order": {"agree": 6, "disagree": 0}, "mean_difference": 1.03, "mean_absolute_difference_as_percent_of_the_mean_size": 38.6, "mean_absolute_difference_in_changes_between_members_as_percent_of_their_mean_size": 4.1}}}]}